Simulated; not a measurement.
{"formula": "Ti3Fe8In", "space_group": "R3m", "property": "plasma frequency and Fermi velocity", "method": {"name": "r²SCAN", "program": "The DFT code and BoltzTraP2 26.3.1", "known_error": "In our tests on 28 metals, its plasma frequencies missed the measured ones by 13% in the median and were mostly too high, most of all in the magnets Fe and FeSn, at 1.7 and 2.6 times the measured."}, "notes": ["BoltzTraP2 interpolated the bands from 396 irreducible k-points. The sums over the Fermi surface are at 300 K, without spin–orbit coupling. The plasma frequency is Drude's, unscreened. All electrons are taken to have one mean free path λ, which isn't calculated. Correlations that make electrons heavier are left out.", "These are the figures of the magnetic order that is given, and can change much with that order.", "The remaining notes are on the crystal's structure and ground state.", "r²SCAN puts the magnetic metals Cr, Fe and Co too low in energy beside many of their compounds, so one that has been made can seem unstable, most of all where that element is among its competing phases.", "r²SCAN can give a metal moments that are too large, or that the real one lacks, and can choose the wrong order."], "values": {"plasma_frequency_eV": 2.97, "rms_fermi_velocity_1e5_m_per_s": 3.02, "resistivity_times_mean_free_path_1e-16_ohm_m2": 18.8, "lowest_plasma_frequency_eV": 2.72, "highest_plasma_frequency_eV": 3.09, "resistivity_times_mean_free_path_along_best_axis_1e-16_ohm_m2": 17.1, "resistivity_times_mean_free_path_along_worst_axis_1e-16_ohm_m2": 23.4, "spin_polarisation_of_current_percent": 34}, "structure": {"cell": {"a": 4.86, "c": 23.892}, "sites": [["Ti", "3a", 0, 0, 0], ["Ti", "3a", 0, 0, 0.1251], ["Ti", "3a", 0, 0, 0.4999], ["Fe", "3a", 0, 0, 0.3123], ["Fe", "3a", 0, 0, 0.8118], ["Fe", "9b", 0.1661, 0.8339, 0.3966], ["Fe", "9b", 0.1677, 0.8323, 0.8941], ["In", "3a", 0, 0, 0.6248]], "relaxed_in": "r²SCAN", "starting_structure": "a guess, made by putting other elements into a structure that a learned potential had relaxed, and scaling its cell"}, "ground_state": {"method": "r²SCAN", "program": "dft", "energy_above_hull_meV_per_atom": 9, "magnetic_order": "ferrimagnetic"}, "notes_on_the_results": {"notes": ["The plasma frequency is 3.09 eV in the ab plane and 2.72 along c, with a root mean square of 2.97.", "The resistivity times λ is 17.1 × 10⁻¹⁶ Ω m² in the ab plane and 23.4 along c, with a harmonic mean of 18.8.", "The mean plasma frequency is 2.43 eV for the majority spin and 1.71 eV for the minority spin, which add in squares. In these sums the two spins have 0.26 and 0.24 states per eV and atom, with root-mean-square velocities of 3.42 and 2.51 × 10⁵ m/s. With one relaxation time, the current's spin polarisation is 34%, in favour of the majority spin."]}, "run_times": {"this_property": ["r²SCAN single point with band energies, 5 runs (12 atoms, 500 k-points, spin-polarised): from 24 s (bands at 58 k-points) to 65 s (bands at 320 k-points) on 16 vCPUs, summing to 4.1 min.", "BoltzTraP2, band interpolation and Boltzmann transport, 3 runs (12 atoms, 17 bands): from 6 s (58 irreducible k-points) to 7 s (396 irreducible k-points) on 4 vCPUs (Intel Xeon), summing to 19 s.", "Together these used 67 vCPU-minutes."]}}